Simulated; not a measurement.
{"series": "Capture at the (+1/0) level of interstitials in diamond", "what_changes": "the atom that is put in", "about": "These values are gathered from the members' own records, and the series may have further members that aren't given here. A pair of members is compared in the methods that have both. The methods disagree on it if two put it in opposite orders, each by more than any stated margin, and it's otherwise too close to tell if one is within that margin. Signs are counted likewise. A percentage is null where the mean size is within the margin. Agreement between methods doesn't show that they're right.", "quantities": [{"quantity": "the level above the valence band, in eV", "methods_and_checks": ["DFT, in supercells of 120 to 224 sites, with the screened hybrid HSE06, r²SCAN with 1/ε∞ of exact exchange (DD-r²SCAN), the middle-range hybrid HISS and plain r²SCAN. Each has its own band edges and its own curves, along the line between the two charges' minima. A small v is a vacancy. HSE06's levels passed their lab check, missing 55 measured ones, mostly in Si, Ge and GaN, by 0.13 eV on average (10% of the gap), while HISS's and r²SCAN's failed it. HSE06's differences within a host missed by 0.14 eV, nearly their own mean size, its only three in oxides were about 0.4 eV too shallow, and no gate oxide or silicon nitride was checked."], "members": [{"member": "H_i", "note": "Its own record has further notes.", "HSE06": 1.54, "DD-r²SCAN": 1.55, "HISS": 1.81, "r²SCAN": 0.97}, {"member": "B_i", "note": "Its own record has further notes.", "HSE06": 1.17, "DD-r²SCAN": 1.18, "HISS": 1.33, "r²SCAN": 0.71}, {"member": "C_i", "note": "Its own record has further notes.", "HSE06": 1.1, "DD-r²SCAN": 1.05, "HISS": 1.25, "r²SCAN": 0.58}, {"member": "N_i", "note": "Its own record has further notes.", "HSE06": 0.73, "DD-r²SCAN": 0.73, "HISS": 0.92, "r²SCAN": 0.24}], "agreement": {"margin": 0.03, "all methods": {"on_each_member's_sign": {"agree": 4, "disagree": 0}, "on_each_pair's_order": {"agree": 6, "disagree": 0}}, "DD-r²SCAN against HSE06": {"on_each_member's_sign": {"agree": 4, "disagree": 0}, "on_each_pair's_order": {"agree": 6, "disagree": 0}, "mean_difference": -0.0075, "mean_absolute_difference_as_percent_of_the_mean_size": 1.5, "mean_absolute_difference_in_changes_between_members_as_percent_of_their_mean_size": 7.6}, "HISS against HSE06": {"on_each_member's_sign": {"agree": 4, "disagree": 0}, "on_each_pair's_order": {"agree": 6, "disagree": 0}, "mean_difference": 0.193, "mean_absolute_difference_as_percent_of_the_mean_size": 17.0, "mean_absolute_difference_in_changes_between_members_as_percent_of_their_mean_size": 15.6}, "r²SCAN against HSE06": {"on_each_member's_sign": {"agree": 4, "disagree": 0}, "on_each_pair's_order": {"agree": 6, "disagree": 0}, "mean_difference": -0.51, "mean_absolute_difference_as_percent_of_the_mean_size": 44.9, "mean_absolute_difference_in_changes_between_members_as_percent_of_their_mean_size": 14.4}}}, {"quantity": "the mean of the two charges' relaxation energies, in eV", "methods_and_checks": ["DFT, in supercells of 120 to 224 sites, with the screened hybrid HSE06, r²SCAN with 1/ε∞ of exact exchange (DD-r²SCAN), the middle-range hybrid HISS and plain r²SCAN. Each has its own band edges and its own curves, along the line between the two charges' minima. A small v is a vacancy. These missed their lab check: 20 in HSE06, mostly in GaN, were too large by 0.17 eV on average (53% of their mean), as an offset and not a factor, though changes within a host were good to 28%."], "members": [{"member": "H_i", "note": "Its own record has further notes.", "HSE06": 0.73, "DD-r²SCAN": 0.58, "HISS": 0.75, "r²SCAN": 0.44}, {"member": "B_i", "note": "Its own record has further notes.", "DD-r²SCAN": 0.13, "r²SCAN": 0.12}, {"member": "C_i", "note": "Its own record has further notes.", "HSE06": 0.19, "DD-r²SCAN": 0.21, "HISS": 0.16, "r²SCAN": 0.16}, {"member": "N_i", "note": "Its own record has further notes.", "HSE06": 0.14, "DD-r²SCAN": 0.12, "HISS": 0.11, "r²SCAN": 0.13}]}, {"quantity": "the classical barrier to capturing a hole, in eV, where the level is in the gap and the curves give one under 2.5", "methods_and_checks": ["DFT, in supercells of 120 to 224 sites, with the screened hybrid HSE06, r²SCAN with 1/ε∞ of exact exchange (DD-r²SCAN), the middle-range hybrid HISS and plain r²SCAN. Each has its own band edges and its own curves, along the line between the two charges' minima. A small v is a vacancy. These missed their lab check: half of 16 in HSE06 were 0.12 to 2.3 eV where the measured activation energy is under 0.09, so a high one doesn't show that the real capture is slow."], "members": [{"member": "H_i", "note": "Its own record has further notes. HSE06's is not found, as the level stops moving."}, {"member": "B_i", "note": "Its own record has further notes."}, {"member": "C_i", "note": "Its own record has further notes. HSE06's is not found, as the level stops moving."}, {"member": "N_i", "note": "Its own record has further notes. HSE06's is not found, as the level stops moving."}]}]}